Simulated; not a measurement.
{"formula": "LiCu3Ru2O6", "space_group": "C2/m", "property": "altermagnetism and spin splitting", "method": {"name": "r²SCAN", "program": "dft", "known_error": "Its classing of a given order agreed with a second analysis for all 137 antiferromagnets in our tests, so it is as sure as the calculated order and structure."}, "notes": ["The remaining notes are on the crystal's structure and ground state.", "r²SCAN binds monovalent Cu in oxides too weakly against divalent Cu and the metal, by about 0.1 eV for each Cu atom in our test against measurement. So it makes Cu₂O unstable against CuO and Cu, though the real one is stable.", "r²SCAN can choose the wrong magnetic order, or give one to a crystal that really has none."], "caution": "The crystal's structure or ground state is in some doubt; see the notes after the results.", "structure": {"cell": {"a": 5.132, "b": 8.878, "c": 6.078, "beta": 106.62}, "sites": [["Li", "2a", 0, 0, 0], ["Cu", "2d", 0, 0.5, 0.5], ["Cu", "4h", 0, 0.1745, 0.5], ["Ru", "4g", 0, 0.3336, 0], ["O", "4i", 0.4084, 0, 0.1874], ["O", "8j", 0.1094, 0.1725, 0.813]], "relaxed_in": "r²SCAN", "starting_structure": "a calculated one, made by putting other elements into a structure from the Materials Project or the Crystallography Open Database and relaxing it with the learned potential PET-OMat"}, "values": {"is_altermagnet": false, "largest_spin_moment_within_a_sphere_μB": 1.13}, "ground_state": {"method": "r²SCAN", "program": "dft", "energy_above_hull_meV_per_atom": 15, "magnetic_order": "antiferromagnetic"}, "notes_on_the_results": {"notes": ["In the calculated order, spins are parallel out to 5.92 Å, and opposed in all of the Ru–Ru pairs at 6.07 Å and in all at 6.74 Å. The real crystal's pattern can be another.", "It isn't an altermagnet, since a translation takes one spin's atoms to the other's, which makes the two spins' bands the same at every k-point. None of the orders that were searched is one.", "The remaining notes are on the crystal's structure and ground state.", "Without a U, the gap in r²SCAN of a compound with moments on an open d shell can be several times too narrow.", "The ground state leaves out spin–orbit coupling, which is strong on Ru, and can change or remove the moments, and with them the order and any gap."]}}